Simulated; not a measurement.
{"material": "amorphous MgSiO₃ on GaN", "family": "amorphous insulators on GaN and silicon carbide", "design": {"channel": "GaN", "host": "Si", "guest": "Mg", "share": 0.5, "nitrogen": 0}, "what": "one cell of amorphous MgSiO₃", "formula": "Mg24O72Si24", "method": "Quenched from the melt with the learned potential PET-MAD, which also gave the vibrations, and relaxed with its cell in r²SCAN (our DFT code). The gap with vibrations is from one snapshot, so its difference from the gap at rest is noisy. A gap is at Γ. It passes over one filled level for every 20 anions, and up to as many empty ones that are spread over fewer than ten atoms. The optical permittivity is from r²SCAN in VASP.", "check_against_measurements": {"summary": "Barriers for holes were compared with 18 photoemission values from three groups, mostly of simple oxides on GaN. A change of insulator within one group's values was 0.63 eV off, against 1.03 eV for predicting no change, but among the metal oxides alone it was hardly better than predicting no change. Barriers for electrons failed the same check (1.6 eV off, no better than no change), and oxynitrides, the interface's own dipole and the other properties are unchecked.", "properties": {"barrier for holes": {"bar": "missed, with an error in a change of 0.63 eV, where 0.5 was allowed and predicting no change gives 1.03", "least_change_taken_as_resolved": "0.65 eV"}}, "failed": {"barrier for electrons": "an error in a change of 1.63 eV, against a bar of 0.50 and 1.60 for predicting no change"}}, "known_limit": "Against 12 measured cases on GaN and SiC, ten of this method's conduction edges were within about 0.8 eV, as often high as low. MgO's was about 3 eV too low, and that of an oxide of Al and Ti 1.5 eV too high. So a change in the barrier for electrons between insulators was no better than predicting none.", "caveats": ["By our own rule, a cell is partly crystallised if its cations' strongest Bragg peak is over half a perfect crystal's. Glassy ones have 0.15 to 0.4 of it, and some lie between.", "The hybrid's gaps of these glasses can miss those of real films by about 2 eV either way. Silica's is 9.9 eV against a measured 8.9 (Afanas'ev and Stesmans, 2000), and MgO's barriers on GaN are 2.3 eV for holes and 0.1 for electrons, against a measured 1.2 and 2.8 (Supardan and colleagues, 2019)."], "quench_ps": 13.8, "partly_crystallised": false, "density_g_cm3": 2.545, "optical_permittivity_zz": 2.374, "gap_ev": {"r2scan": 4.681, "hse06": 5.79, "dielectric_dependent_pbe0": 8.255, "dielectric_dependent_pbe0_with_vibrations": 7.88}, "cations": {"Mg": {"anions_around": 4.667, "median_bond_angstrom": 2.028}, "Si": {"anions_around": 4.0, "median_bond_angstrom": 1.628}}, "largest_force_left_ev_angstrom": 0.029, "structure_from_learned_potential": {"lattice_angstrom": [[11.652, 0.0, 0.0], [0.0, 11.652, 0.0], [0.0, 0.0, 11.652]], "sites_fractional": [["O", 0.9485, 0.2694, 0.7585], ["O", 0.85, 0.4067, 0.1138], ["O", 0.3292, 0.9628, 0.2633], ["O", 0.8974, 0.8298, 0.867], ["O", 0.0093, 0.3372, 0.9592], ["O", 0.5514, 0.0217, 0.238], ["O", 0.1809, 0.1112, 0.0781], ["Si", 0.1172, 0.7046, 0.1352], ["Si", 0.5644, 0.129, 0.7926], ["O", 0.095, 0.9447, 0.8858], ["O", 0.7091, 0.6528, 0.2065], ["O", 0.7735, 0.0286, 0.2629], ["O", 0.63, 0.4496, 0.623], ["O", 0.5604, 0.2569, 0.5185], ["Mg", 0.639, 0.2298, 0.0269], ["O", 0.3199, 0.6414, 0.3233], ["Si", 0.2482, 0.0802, 0.4908], ["Mg", 0.3217, 0.0502, 0.7254], ["Si", 0.1485, 0.5596, 0.7575], ["Si", 0.9904, 0.3834, 0.8265], ["O", 0.2223, 0.1718, 0.391], ["Si", 0.4271, 0.484, 0.0988], ["Si", 0.426, 0.3195, 0.9092], ["Mg", 0.1983, 0.3198, 0.4696], ["Si", 0.9704, 0.9399, 0.8223], ["Si", 0.9961, 0.6829, 0.6003], ["Mg", 0.351, 0.7344, 0.6733], ["O", 0.3807, 0.5711, 0.9978], ["O", 0.3865, 0.093, 0.5182], ["Mg", 0.5718, 0.9162, 0.9776], ["Mg", 0.3755, 0.4676, 0.6536], ["Mg", 0.8245, 0.1783, 0.8238], ["O", 0.3134, 0.048, 0.8965], ["O", 0.8949, 0.504, 0.3102], ["Si", 0.0129, 0.9068, 0.2374], ["Si", 0.4291, 0.9929, 0.1719], ["Mg", 0.2563, 0.8901, 0.8828], ["O", 0.5991, 0.7388, 0.987], ["O", 0.7417, 0.8328, 0.4645], ["O", 0.5418, 0.6598, 0.3584], ["Si", 0.9115, 0.2739, 0.4749], ["O", 0.9839, 0.5705, 0.5195], ["Mg", 0.9156, 0.1204, 0.2498], ["O", 0.7813, 0.2913, 0.9482], ["O", 0.4309, 0.521, 0.4921], ["Mg", 0.208, 0.0863, 0.2469], ["O", 0.5281, 0.2182, 0.9005], ["O", 0.1057, 0.4276, 0.7597], ["O", 0.0545, 0.0297, 0.2866], ["Si", 0.4186, 0.6416, 0.4278], ["Mg", 0.5624, 0.4211, 0.4698], ["O", 0.6436, 0.5479, 0.8295], ["Mg", 0.1431, 0.9158, 0.6195], ["Mg", 0.2836, 0.8374, 0.3704], ["O", 0.8392, 0.3961, 0.5012], ["O", 0.567, 0.0003, 0.8334], ["O", 0.8677, 0.7402, 0.6138], ["O", 0.9281, 0.1819, 0.0948], ["Si", 0.669, 0.0829, 0.1915], ["O", 0.0628, 0.788, 0.5434], ["O", 0.1193, 0.8114, 0.2274], ["Mg", 0.0175, 0.1607, 0.6421], ["Si", 0.2456, 0.5269, 0.2791], ["O", 0.3437, 0.3129, 0.571], ["O", 0.6551, 0.6828, 0.6353], ["O", 0.2104, 0.9505, 0.4654], ["O", 0.3092, 0.2611, 0.9563], ["Mg", 0.7079, 0.2808, 0.607], ["Mg", 0.0371, 0.0629, 0.0131], ["O", 0.9988, 0.6764, 0.0719], ["O", 0.0415, 0.6495, 0.7293], ["O", 0.1757, 0.5895, 0.8921], ["O", 0.6784, 0.053, 0.0502], ["O", 0.4419, 0.9013, 0.0728], ["Si", 0.6053, 0.5646, 0.6963], ["O", 0.9659, 0.9402, 0.1107], ["O", 0.7938, 0.6215, 0.0105], ["Mg", 0.7761, 0.3554, 0.2632], ["O", 0.4107, 0.3988, 0.8035], ["Si", 0.8969, 0.3019, 0.0361], ["O", 0.6441, 0.4542, 0.3236], ["O", 0.2785, 0.8874, 0.7116], ["Si", 0.2984, 0.1307, 0.0069], ["O", 0.5296, 0.5522, 0.1574], ["O", 0.6735, 0.2235, 0.1911], ["O", 0.7491, 0.836, 0.1129], ["Si", 0.7473, 0.7184, 0.5409], ["O", 0.7687, 0.607, 0.4609], ["Si", 0.8767, 0.5203, 0.4434], ["O", 0.0427, 0.278, 0.5169], ["O", 0.1995, 0.4495, 0.3764], ["Mg", 0.9324, 0.6687, 0.9071], ["O", 0.3953, 0.1179, 0.1096], ["Si", 0.6089, 0.5764, 0.2693], ["O", 0.2213, 0.7393, 0.0463], ["O", 0.3288, 0.454, 0.1887], ["O", 0.6813, 0.1826, 0.7421], ["O", 0.1475, 0.5857, 0.1995], ["O", 0.901, 0.0465, 0.8911], ["O", 0.9849, 0.9746, 0.6845], ["O", 0.3783, 0.7525, 0.4986], ["Mg", 0.7614, 0.4775, 0.9203], ["Mg", 0.5068, 0.6435, 0.8837], ["Si", 0.7058, 0.7121, 0.0708], ["Mg", 0.8946, 0.5656, 0.1553], ["O", 0.8866, 0.2527, 0.3408], ["Mg", 0.8275, 0.9459, 0.0161], ["O", 0.4856, 0.3793, 0.027], ["O", 0.1855, 0.1016, 0.6186], ["Si", 0.2807, 0.6577, 0.9511], ["O", 0.9074, 0.4947, 0.8434], ["O", 0.4576, 0.1576, 0.7032], ["O", 0.9228, 0.8522, 0.3277], ["Si", 0.4397, 0.2129, 0.57], ["Mg", 0.7588, 0.8608, 0.2903], ["O", 0.8487, 0.1848, 0.5614], ["O", 0.2505, 0.5844, 0.6718], ["Mg", 0.9141, 0.8742, 0.4971], ["O", 0.4727, 0.6093, 0.7141], ["O", 0.3516, 0.7397, 0.8669]]}, "structure_after_r2scan": {"lattice_angstrom": [[12.093, 0.221, 0.053], [0.221, 11.454, 0.135], [0.053, 0.135, 11.357]], "sites_fractional": [["O", 0.9658, 0.2609, 0.765], ["O", 0.8383, 0.404, 0.1039], ["O", 0.3292, 0.9677, 0.2725], ["O", 0.9238, 0.8182, 0.8345], ["O", 0.0046, 0.3219, 0.9707], ["O", 0.5404, 0.0548, 0.2578], ["O", 0.1748, 0.1095, 0.0766], ["Si", 0.1207, 0.7037, 0.1252], ["Si", 0.5548, 0.1172, 0.797], ["O", 0.0865, 0.9655, 0.8747], ["O", 0.7062, 0.6644, 0.2015], ["O", 0.7621, 0.0324, 0.2595], ["O", 0.622, 0.4379, 0.6163], ["O", 0.5455, 0.2493, 0.5108], ["Mg", 0.6353, 0.2446, 0.0197], ["O", 0.3185, 0.6523, 0.3275], ["Si", 0.2485, 0.0791, 0.4901], ["Mg", 0.3251, 0.0371, 0.7277], ["Si", 0.1593, 0.5485, 0.759], ["Si", 0.0003, 0.3751, 0.8334], ["O", 0.216, 0.175, 0.3898], ["Si", 0.4365, 0.4798, 0.11], ["Si", 0.4191, 0.3143, 0.912], ["Mg", 0.1862, 0.3222, 0.4719], ["Si", 0.9661, 0.9454, 0.8141], ["Si", 0.0012, 0.6801, 0.5984], ["Mg", 0.3519, 0.7296, 0.6763], ["O", 0.3806, 0.5738, 0.0164], ["O", 0.3821, 0.0859, 0.5132], ["Mg", 0.5816, 0.9152, 0.9931], ["Mg", 0.3807, 0.4635, 0.6486], ["Mg", 0.8245, 0.1791, 0.7862], ["O", 0.3071, 0.0344, 0.9008], ["O", 0.9062, 0.5006, 0.2969], ["Si", 0.0093, 0.9052, 0.238], ["Si", 0.4337, 0.9997, 0.1889], ["Mg", 0.2359, 0.885, 0.8849], ["O", 0.6054, 0.736, 0.9799], ["O", 0.7461, 0.8477, 0.4779], ["O", 0.5362, 0.6645, 0.3477], ["Si", 0.9002, 0.2827, 0.4936], ["O", 0.9963, 0.5779, 0.5031], ["Mg", 0.9037, 0.1186, 0.2644], ["O", 0.7806, 0.2898, 0.9324], ["O", 0.432, 0.5181, 0.4848], ["Mg", 0.1987, 0.0822, 0.2492], ["O", 0.5193, 0.2114, 0.9021], ["O", 0.1165, 0.4161, 0.7721], ["O", 0.0478, 0.0301, 0.2856], ["Si", 0.4221, 0.6454, 0.4252], ["Mg", 0.5569, 0.4145, 0.458], ["O", 0.6447, 0.5367, 0.8271], ["Mg", 0.1402, 0.9151, 0.6203], ["Mg", 0.2877, 0.836, 0.3747], ["O", 0.8513, 0.4173, 0.5063], ["O", 0.5536, 0.9861, 0.8396], ["O", 0.8729, 0.7301, 0.618], ["O", 0.904, 0.1675, 0.0957], ["Si", 0.6553, 0.101, 0.2008], ["O", 0.0592, 0.7934, 0.5483], ["O", 0.1121, 0.8055, 0.2244], ["Mg", 0.0402, 0.1589, 0.6527], ["Si", 0.2563, 0.5323, 0.2849], ["O", 0.3364, 0.3095, 0.5699], ["O", 0.6668, 0.6678, 0.6262], ["O", 0.2072, 0.9508, 0.4652], ["O", 0.3039, 0.2566, 0.9503], ["Mg", 0.6768, 0.2698, 0.6101], ["Mg", 0.034, 0.0653, 0.011], ["O", 0.0093, 0.6664, 0.0641], ["O", 0.0509, 0.6348, 0.7261], ["O", 0.1915, 0.5807, 0.8935], ["O", 0.6617, 0.0709, 0.0572], ["O", 0.4741, 0.894, 0.1118], ["Si", 0.6071, 0.5565, 0.6906], ["O", 0.9626, 0.9376, 0.108], ["O", 0.8039, 0.629, 0.0038], ["Mg", 0.7753, 0.3605, 0.2642], ["O", 0.4099, 0.4026, 0.8064], ["Si", 0.8837, 0.2925, 0.0294], ["O", 0.6552, 0.4641, 0.3304], ["O", 0.269, 0.8791, 0.7135], ["Si", 0.2912, 0.1247, 0.0068], ["O", 0.5476, 0.5392, 0.1486], ["O", 0.669, 0.2422, 0.194], ["O", 0.7459, 0.8498, 0.0957], ["Si", 0.7583, 0.721, 0.5409], ["O", 0.7892, 0.6294, 0.4381], ["Si", 0.8902, 0.5315, 0.4312], ["O", 0.0317, 0.2689, 0.5179], ["O", 0.1971, 0.4607, 0.3824], ["Mg", 0.9419, 0.6644, 0.896], ["O", 0.3859, 0.1128, 0.1081], ["Si", 0.6133, 0.5827, 0.2633], ["O", 0.2136, 0.7523, 0.0273], ["O", 0.3548, 0.453, 0.2176], ["O", 0.668, 0.167, 0.746], ["O", 0.1767, 0.5851, 0.1805], ["O", 0.8846, 0.043, 0.883], ["O", 0.9816, 0.989, 0.6708], ["O", 0.3854, 0.7556, 0.5021], ["Mg", 0.7701, 0.4814, 0.9164], ["Mg", 0.5119, 0.6443, 0.8822], ["Si", 0.7126, 0.7203, 0.0612], ["Mg", 0.903, 0.5581, 0.1384], ["O", 0.8671, 0.2483, 0.3604], ["Mg", 0.8176, 0.9938, 0.044], ["O", 0.477, 0.3684, 0.0329], ["O", 0.1941, 0.1019, 0.6236], ["Si", 0.2867, 0.6551, 0.9507], ["O", 0.9174, 0.4896, 0.8455], ["O", 0.4525, 0.148, 0.7023], ["O", 0.9201, 0.8588, 0.3334], ["Si", 0.4303, 0.206, 0.5662], ["Mg", 0.7611, 0.8609, 0.2959], ["O", 0.8301, 0.2089, 0.5912], ["O", 0.256, 0.5768, 0.6693], ["Mg", 0.9133, 0.8862, 0.5133], ["O", 0.4805, 0.6087, 0.7069], ["O", 0.359, 0.7329, 0.8642]]}, "run_times": ["r²SCAN and HSE06 on the channel's crystal in our DFT code (4 atoms): 11 s on 16 vCPUs (Intel Xeon).", "melt, quench and vibrations of the glass with PET-MAD, 6 runs (120 atoms): 3,242 to 4,259 s each on 4 vCPUs (AMD EPYC).", "r²SCAN relaxation of the glass in our DFT code, 6 runs (120 atoms): 161 to 710 s each on 16 vCPUs (Intel Xeon).", "levels of the glass in our DFT code, once with HSE06 and twice with dielectric-dependent PBE0, 6 runs (120 atoms): 285 to 844 s each on 16 vCPUs (AMD EPYC, Intel Xeon).", "melt and quench of the insulator on the channel with PET-MAD, 10 runs (307 atoms): 911 to 2,134 s each on 16 vCPUs (AMD EPYC, Intel Xeon).", "r²SCAN relaxation of the stack in our DFT code, 10 runs (397 atoms): 292 to 1,177 s each on 16 vCPUs (AMD EPYC, Intel Xeon)."]}